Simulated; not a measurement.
{"formula": "AlPS4", "space_group": "P-42c", "property": "point defect", "of": {"defect": "interstitial H"}, "method": {"name": "HSE06 supercell at one k-point, with the atoms held where r²SCAN+rVV10 left them after a search in PBEsol, and corrected for its size", "program": "VASP 6.6.1, with our DFT code for the band gap and the permittivities, and pydefect 0.10.1 for the correction", "known_error": "This sort of defect wasn't checked systematically, but donors' levels deeper than 0.1 eV were 0.3 eV from measured ones on average, and anion vacancies' 0.5 eV."}, "notes": ["Charges from +1 to −1 were calculated, in a supercell of 48 atoms whose images lie 11.4 Å apart. There, at one mean-value k-point, away from Γ, VASP relaxed ten defect structures with PBEsol, and then, with r²SCAN+rVV10, the best at each charge that the defect held. A relaxation stops, often at its first step in the second functional, once it is predicted to gain under 4 meV more in the first or 8 meV in the second, and that gain is counted. One that runs out of steps may have up to 50 meV left. The size correction (after Kumagai and Oba) uses a static permittivity of 4.8 to 5.8 by axis.", "Only its likeliest places were calculated, so a lower one may have been missed. Only the nearest neighbours are listed, so longer bonds may be left out.", "The remaining notes are on the crystal's structure and ground state.", "The gap in r²SCAN+rVV10 is typically 20 to 30% too narrow, by our tests."], "caution": "Some of these results are doubtful; see the notes after them.", "structure": {"cell": {"a": 5.678, "c": 8.967}, "sites": [["Al", "2a", 0, 0, 0.25], ["P", "2b", 0.5, 0, 0.25], ["S", "8n", 0.2042, 0.2764, 0.6235]], "relaxed_in": "r²SCAN+rVV10", "starting_structure": "a calculated one from the Materials Project"}, "values": {"host_band_gap_eV": 3.73, "stable_charges": [1, -1], "further_charges_may_be_stable": true, "transition_levels": [{"charges": "+1/-1", "above_valence_band_eV": 1.95, "below_conduction_band_eV": 1.78}]}, "ground_state": {"method": "r²SCAN+rVV10", "program": "our DFT code", "energy_above_hull_meV_per_atom": 0, "magnetic_order": "none"}, "notes_on_the_results": {"notes": ["VASP then ran HSE06 on three of the defect's structures and on the perfect cell, with the atoms held. Those are the states that were stable in r²SCAN or might become so, and the hybrid hasn't tested any other charge. The valence-band top is the perfect cell's highest level, moved by r²SCAN's step from its k-point to the true top, and the gap of 3.7 eV is HSE06's by our DFT code.", "As the Fermi level rises through the gap, the defect's charge goes from +1 to −1. (+1/−1) lies 1.95 eV above the valence-band top and 1.78 eV below the conduction-band bottom. It takes more than one electron at once, but there the charge 0 lies 0.08 eV higher, so near that a negative U isn't shown.", "Counting from the valence-band top, the study from r²SCAN+rVV10's energies, in the same gap, has (+1/−1) at 1.91 eV.", "At a charge of +1, it has 1 S at 1.43 Å. At a charge of −1, it has 1 S at 1.34 Å, and one S atom has moved 0.8 Å towards it.", "HSE06 often makes so wide a gap too narrow, by a few tenths of an eV or, in the widest, by over 2 eV, so levels may lie further from one edge or both than is given, and one just inside the true gap may be missed."]}, "run_times": {"this_property": ["Our DFT code, r²SCAN single point, 2 runs (12 atoms): 7 s (36 k-points) and 13 s (150 k-points) on 4 vCPUs (AMD EPYC).", "Our DFT code, r²SCAN single point with band energies, 4 runs (12 atoms): from 8 s (64 k-points, bands at 4 k-points) to 15 s (36 k-points, bands at 44 k-points) on 4 vCPUs (AMD EPYC), summing to 43 s.", "Our DFT code, HSE06 single point with band energies (12 atoms, 32 k-points, bands at 2 k-points): 41 s on 16 vCPUs (AMD EPYC).", "Our DFT code, r²SCAN DFPT Γ-point phonons, permittivity and Born charges with their ground state (12 atoms, 36 k-points, further k-points of its own for the field's response): 16 s on 16 vCPUs (AMD EPYC).", "pydefect, finite-size charge corrections, 12 runs: 2 to 4 s each on 4 vCPUs, summing to 37 s.", "Its runs, timed or not, include those on the perfect crystal, and the semilocal search for the defect's structures."]}}